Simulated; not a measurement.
{"formula": "Hf2InC", "space_group": "P6_3/mmc", "property": "sound speeds, the Debye temperature, and rough estimates of the thermal conductivity", "method": {"name": "Christoffel's equation for sound, starting from the crystal as relaxed in r²SCAN+rVV10", "program": "dft", "run_in": "r²SCAN+rVV10", "by_quantity": ["Debye temperature, longitudinal speed of sound, transverse speed of sound: r²SCAN+rVV10, from the elastic constants"], "in_general": "The elastic constants, from strained cells in the ground state's own method, give the speeds and the Debye temperature. Cahill's model gives the conductivity of a glass, and Slack's formula a rough one for the crystal, with no scattering calculated and the anharmonicity guessed from Poisson's ratio. In our test on 51 measured crystals, with r²SCAN's elastic constants, Slack's was typically off by a factor of 2.6, either way. The ground state's own program gives the stresses. Our own scripts fit the elastic constants to them, and apply the published formulas."}, "structure": {"cell": {"a": 3.304, "c": 14.73}, "sites": [["Hf", "4f", "1/3", "2/3", 0.5828], ["In", "2c", "1/3", "2/3", 0.25], ["C", "2a", 0, 0, 0]], "relaxed_in": "r²SCAN+rVV10", "starting_structure": "a calculated one from the Materials Project"}, "values": {"longitudinal_sound_speed_of_a_polycrystal_in_km/s": 4.94, "shear_sound_speed_of_a_polycrystal_in_km/s": 3.0, "Debye_mean_of_the_sound_speeds_in_km/s": 3.31, "highest_sound_speed_in_any_direction_in_km/s": 5.11, "lowest_sound_speed_in_any_direction_in_km/s": 2.84, "acoustic_impedance_of_a_polycrystal_in_MRayl": 57.0, "Debye_temperature_from_the_elastic_constants_in_K": 380, "least_lattice_thermal_conductivity_at_300_K_by_Cahill's_model_in_W/(m_K)": 0.83, "lattice_thermal_conductivity_at_300_K_by_Slack's_formula_in_W/(m_K)": null}, "notes_on_the_results": {"notes": ["Sound, from the elastic constants by the DFT code's r²SCAN+rVV10: in a polycrystal 4.94 km/s lengthwise and 3.00 in shear, from a bulk modulus of 143 GPa, a shear modulus of 104 GPa and a density of 11.54 g/cm³. Its acoustic impedance is 57.0 MRayl.", "The three waves' speeds in km/s are 5.11, 3.16 and 2.84 along a; 4.83, 2.84 and 2.84 along c. Over all directions they range from 2.84 to 5.11.", "Debye temperature: 380 K, from a mean speed of 3.31 km/s, which is over the single crystal's directions and weights the slowest waves most.", "Cahill's model gives 0.83 W/(m K) at 300 K for the conductivity that its lattice would have as a glass, which is roughly the least that it could have.", "In r²SCAN+rVV10 it is a metal, whose electrons carry and scatter heat, so Slack's estimate is left out."]}, "run_times": {"this_calculation": ["r²SCAN+rVV10 relaxation in a fixed cell for the elastic constants, 4 runs (8 atoms, 2,000 k-points): from 18 s (3 steps) to 2.3 min (5 steps) on 16 vCPUs (AMD EPYC), summing to 4.3 min."]}}